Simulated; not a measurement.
{"formula": "PtGeS4", "space_group": "C2/m", "property": "band gap", "method": {"name": "HSE06, without phonons or spin–orbit coupling, but for the values that name the coupling", "program": "dft", "known_error": "In our tests on nine compounds of Pd, Pt or Ir without moments, none an oxide, fluoride or chloride, HSE06 missed the measured gap by 0.3 eV on average, either way."}, "notes": ["HSE06's band edges were sought on its k-mesh, at points where the ground state's bands lie at or near their edges, and where its own levels pointed to a narrower gap. So a place that symmetry doesn't fix is usually taken from those bands, and is only rough.", "The change that spin–orbit coupling makes to the gap is from HSE06 made self-consistent with it.", "Coordinates of k are in the reciprocal axes of the conventional cell."], "structure": {"cell": {"a": 11.443, "b": 3.477, "c": 5.988, "beta": 100.33}, "sites": [["Pt", "2a", 0, 0, 0], ["Ge", "2d", 0, 0.5, 0.5], ["S", "4i", 0.1191, 0, 0.3687], ["S", "4i", 0.3859, 0, 0.1257]], "relaxed_in": "r²SCAN+rVV10", "starting_structure": "a calculated one from the Alexandria database"}, "values": {"band_gap_eV": 1.95, "gap_type": "indirect", "valence_top_at": "near k = (0, 0.13, 0)", "conduction_bottom_at": "near k = (0.56, 0.22, 0.22)", "least_direct_gap_eV": 2.24, "least_direct_gap_at": "near k = (0.05, 0.18, −0.16)", "band_gap_with_spin_orbit_eV": 1.99, "least_direct_gap_with_spin_orbit_eV": 2.27}, "ground_state": {"method": "r²SCAN+rVV10", "program": "dft", "energy_above_hull_meV_per_atom": 12, "band_gap_eV": 1.33, "band_gap_with_spin_orbit_eV": 1.37, "magnetic_order": "none"}, "run_times": {"this_property": ["HSE06 single point with band energies, 2 runs (6 atoms): 9 s (36 k-points, bands at 3 k-points) and 20 s (128 k-points, bands at 6 k-points) on 16 vCPUs (AMD EPYC).", "HSE06+SOC single point with band energies (6 atoms, 36 k-points, bands at 3 k-points): 44 s on 16 vCPUs (AMD EPYC).", "Together these used 19 vCPU-minutes."]}}